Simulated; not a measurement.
{"formula": "Sr3Cu2O5", "space_group": "Immm", "property": "magnetic ground state among collinear orders", "method": {"name": "r²SCAN", "program": "dft", "known_error": "On insulators without a U in our tests, it told rightly whether a magnet has a net moment or is an antiferromagnet in 124 of 135, missed measured ordered moments by 0.4 μB on average, and gave an order to 9 of 22 that really have none."}, "notes": ["The moments are spins alone, and a site's is that within a sphere whose radius is about 0.4 of its atom's shortest bond.", "A label such as O2 counts that element's sites, in the structure's order."], "caution": "Some of these results are doubtful; see the notes after them.", "structure": {"cell": {"a": 3.483, "b": 3.918, "c": 20.451}, "sites": [["Sr", "2a", 0, 0, 0], ["Sr", "4i", 0, 0, 0.186], ["Cu", "4i", 0, 0, 0.4043], ["O", "2c", 0.5, 0.5, 0], ["O", "4i", 0, 0, 0.309], ["O", "4j", 0.5, 0, 0.0954]], "relaxed_in": "r²SCAN", "starting_structure": "a calculated one, made by putting other elements into a structure from the Materials Project or the Crystallography Open Database and relaxing it with the learned potential PET-OMat"}, "values": {"magnetic_order": "antiferromagnetic", "kind_of_order_is_decided_in_this_method": true, "net_moment_μB_per_formula_unit": 0.0, "site_moments_μB": {"Cu": [0.47, -0.47], "O2": [0.08, -0.08]}, "list_of_orders": [{"order": "the ground state's order (spins opposed in all of the Cu–Cu pairs at 3.48 Å, all at 3.89 Å, all at 3.93 Å and half at 6.81 Å)", "energy_meV_per_magnetic_atom": -85}, {"order": "spins opposed in half of the Cu–Cu pairs at 3.48 Å, all at 3.89 Å, all at 3.93 Å and half at 6.81 Å", "energy_meV_per_magnetic_atom": -84}, {"order": "spins opposed in none of the Cu–Cu pairs at 3.48 Å, all at 3.89 Å, all at 3.93 Å and half at 6.81 Å", "energy_meV_per_magnetic_atom": -84}, {"order": "spins opposed in all of the Cu–Cu pairs at 3.48 Å, none at 3.89 Å, all at 3.93 Å and half at 6.81 Å", "energy_meV_per_magnetic_atom": -44}, {"order": "no moments", "energy_meV_per_magnetic_atom": 0}]}, "ground_state": {"method": "r²SCAN", "program": "dft", "energy_above_hull_meV_per_atom": 3}, "notes_on_the_results": {"notes": ["By their coarse meshes of k-points, the list's energies can be several meV off.", "Spins are opposed in all of the Cu–Cu pairs at 3.48 Å and in all at 3.92 Å. The pairs that O bridges at over 140° are Cu–O–Cu at 3.92 Å (180°), all opposed.", "This is the lowest state found from 12 collinear starts. The list's distances and energies, per Cu, are from rougher runs with fewer k-points, on the structure relaxed from parallel spins. With the two compared states relaxed and with the full k-points, this state lies 81 meV per Cu below the state without moments. The list leaves out further states, from −42 up. In the list, the state at 0 is a metal.", "Without a U, the gap in r²SCAN of a compound with moments on an open d shell can be several times too narrow."]}}